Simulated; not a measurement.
{"formula": "BiPaSi2O8", "space_group": "I-4m2", "property": "spin–orbit splittings at the band edges", "method": {"name": "r²SCAN with spin–orbit coupling", "program": "dft", "known_error": "In our tests on 11 semiconductors with no atom heavier than tellurium, r²SCAN's split-off energies were typically 5% under the measured ones (in Carrier and Wei, arXiv:cond-mat/0403409), while its gaps are usually too narrow, and its spin splittings have had only one test against measurement (Sakano et al., arXiv:1205.3005)."}, "notes": ["The bands, and so the gap, were made self-consistent with spin–orbit coupling, with no atom moved.", "Coordinates of k are in the reciprocal axes of the conventional cell.", "The remaining notes are on the crystal's structure and ground state.", "Few compounds of Pa have been made, so a missing competing phase is likelier than usual.", "Where empty 5f levels set the gap, that in r²SCAN can be far narrower than a hybrid functional's, and we haven't tested it against measurement.", "With spin–orbit coupling a gap in r²SCAN is usually too narrow, so it needn't be nearer the real one than the gap without."], "structure": {"cell": {"a": 7.021, "c": 6.22}, "sites": [["Bi", "2a", 0, 0, 0], ["Pa", "2c", 0, 0.5, 0.25], ["Si", "2b", 0, 0, 0.5], ["Si", "2d", 0, 0.5, 0.75], ["O", "8i", 0.1849, 0, 0.6614], ["O", "8i", 0.3279, 0, 0.074]], "relaxed_in": "r²SCAN", "starting_structure": "a calculated one from the Alexandria database"}, "values": {"r²SCAN_gap_without_the_coupling_eV": 2.41, "r²SCAN_gap_with_the_coupling_eV": 2.19, "valence_top_at": "zone-boundary point k = (0.5, 0.5, 0)", "conduction_bottom_at": "near k = (0.25, 0.25, 0.5)", "valence_spin_splitting_meV": 0, "valence_spin_splitting_coefficient_α_eV_Å": 0.05, "conduction_spin_splitting_meV": 27}, "ground_state": {"method": "r²SCAN", "program": "dft", "energy_above_hull_meV_per_atom": 36, "magnetic_order": "none"}, "notes_on_the_results": {"notes": ["Without the coupling, neither edge is a threefold level that lies clear of the other bands, so no split-off energy is given.", "Spins at the valence edge: the band's two branches lie within 1 meV of each other. Near the zone-boundary point k = (0.5, 0.5, 0) they part by 2αk, with a linear coefficient α of 0.05 eV Å along [1 −1 0], under 0.05 along [1 1 0], and next to nothing at right angles to both. The spins point towards the point or away from it, in a radial pattern, one way where k lies along [1 −1 0] and the other way where it lies across that. Their component along any one axis makes up at most 78% of their squared length, with each direction of k weighted by its splitting squared. The points that are equivalent to it, or nearly, have other axes, and over them all the share is 48%. Rashba's pattern makes up 0% of the spins' squared length, with the same weights.", "Spins at the conduction edge: the band's two branches lie 27 meV apart. The edge is a valley away from the k-points at which time reversal makes them meet, so it has no linear coefficient. Of such points the band comes nearest to the edge at the zone-boundary point k = (0.5, 0, 0.5), 13 meV higher, near which its branches part by 2αk, with α of 0.08 eV Å roughly along [1 0 0], under 0.05 along [0 1 0], and next to nothing at right angles to both."]}, "run_times": {"this_property": ["r²SCAN+SOC single point with band energies (12 atoms, 4×4×4 k-mesh, with a search for the band edges over many further k-points): 8 s on 16 vCPUs (AMD EPYC)."]}}